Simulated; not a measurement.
{"formula": "SiSe2", "space_group": "P-4m2", "property": "Bader charges", "method": {"name": "r²SCAN+rVV10, with Bader's analysis of the density", "program": "our DFT code", "known_error": "In our tests on over 100 crystals, our DFT code's and VASP's mean charges of an element differed by 0.01 e in the median, and by about 0.3 e at most, in perchlorates, where our DFT code's match a calculation with all the electrons."}, "notes": ["A Bader charge is not an oxidation state: in a salt it's usually smaller, and in an alloy it also counts how the atoms share the space.", "Our own script averages the atoms' charges, and gives any maximum of the density on a bond between two like atoms of a non-metal or metalloid to those atoms.", "The remaining notes are on the crystal's structure and ground state.", "The gap in r²SCAN+rVV10 is typically 20 to 30% too narrow, by our tests."], "values": {"mean_charges_e": {"Si": 2.15, "Se": -1.07}, "mean_basin_volumes_Å3": {"Si": 8.8, "Se": 32.8}}, "structure": {"cell": {"a": 3.557, "c": 5.87}, "sites": [["Si", "1a", 0, 0, 0], ["Se", "2g", 0, 0.5, 0.2483]], "relaxed_in": "r²SCAN+rVV10", "starting_structure": "a calculated one from the Alexandria database"}, "ground_state": {"method": "r²SCAN+rVV10", "program": "our DFT code", "energy_above_hull_meV_per_atom": 62, "magnetic_order": "none"}, "notes_on_the_results": {"notes": ["The remaining notes are on the crystal's structure and ground state.", "The crystal's relaxation began in space group P1 with 3 atoms in the primitive cell, and ended within 0.03 Å of the higher symmetry of space group P-4m2.", "The crystal lies 62 meV per atom above another structure of this formula, one built by analogy with a form of SiS₂, in space group P2_1/c.", "Another structure of this formula, a measured one (COD 2107125) in space group Ibam, whose strongest bonds, judged by their lengths, form chains, lies 47 meV per atom below the crystal."]}, "run_times": {"this_property": ["Our DFT code, r²SCAN+rVV10 single point with Bader charges (3 atoms, 512 k-points): 13 s on 4 vCPUs (Intel Xeon)."]}}